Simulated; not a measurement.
{"formula": "KNa2FeH6", "space_group": "P-1", "property": "relaxed structure and formation energy", "method": {"name": "r²SCAN", "program": "dft", "known_error": "On compounds other than oxides and halides in our tests, it missed measured formation enthalpies by 0.06 eV per atom and volumes by 1.6% on average. Its competing phases and elements may have used any of our builds. Put on one zero, their energies agreed within 0.13 meV per atom in nine of ten, but about one magnetic run in fifty ended in another state."}, "notes": ["A learned potential took the relaxation's first steps, and DFT finished it. No distortion of lower symmetry was looked for, except any that an order of spins or orbitals brings, so the crystal may be unstable against one.", "The hull is built from a list of measured and predicted phases of these elements, in the same method. Most of those were relaxed by a learned potential and then loosely by DFT, which in a few left the potential's cell as it was.", "In our tests the cohesive energies of 22 transition metals missed by 0.4 eV per atom on average, and a compound carries its elements' errors in proportion.", "The formation energy leaves out zero-point energy, which matters with so much hydrogen.", "A label such as H1 counts that element's sites, in the structure's order.", "Our list of phases has no other structure of this formula, so none was compared.", "Its gap is called direct or indirect in the zone of the magnetic cell, which is twice as large as the crystal's primitive cell and folds its bands.", "r²SCAN can choose the wrong magnetic order, or give one to a crystal that really has none.", "r²SCAN puts the magnetic metals Cr, Fe and Co too low in energy beside many of their compounds, so this crystal's energy above the hull may be too high."], "caution": "Some of these results are doubtful; see the notes after them.", "structure": {"cell": {"a": 5.309, "b": 5.399, "c": 5.521, "alpha": 63.2, "beta": 63.16, "gamma": 62.08}, "sites": [["K", "1a", 0, 0, 0], ["Na", "2i", 0.264, 0.263, 0.2785], ["Fe", "1h", 0.5, 0.5, 0.5], ["H", "2i", 0.2058, 0.4136, 0.644], ["H", "2i", 0.3296, 0.8033, 0.5707], ["H", "2i", 0.4606, 0.6429, 0.1897]], "relaxed_in": "r²SCAN", "before_relaxation": {"source": "a calculated one from the Alexandria database", "space_group": "R-3", "cell": {"a": 5.643, "c": 12.95}, "sites": [["K", "3a", 0, 0, 0], ["Na", "6c", 0, 0, 0.2671], ["Fe", "3b", 0, 0, 0.5], ["H", "18f", 0.0013, 0.2305, 0.4281]]}}, "values": {"formation_energy_eV_per_atom": -0.164, "energy_above_hull_meV_per_atom": 60, "cohesive_energy_eV_per_atom": 2.33, "band_gap_eV": 1.26, "gap_is_direct": false, "least_direct_gap_eV": 1.27, "density_g_per_cm3": 2.05, "volume_Å3_per_atom": 11.89, "magnetic_order": "antiferromagnetic", "kind_of_order_is_decided_in_this_method": true, "net_moment_μB_per_formula_unit": 0.0, "dimensions_of_bonding": 3, "is_polar": false, "nearest_neighbours_Å": {"Fe–H": 1.59, "Na–H": 2.23, "K–H": 2.54}, "neighbours": {"K": "6 H (2 at 2.54, 2 at 2.57 and 2 at 2.62 Å) [KH₆ octahedron, angles 78 to 102°]", "Na": "6 H at 2.23 to 2.48 Å", "Fe": "6 H (4 at 1.59 and 2 at 1.60 Å) [FeH₆ octahedron, angles 86 to 94°]", "H1": "1 Fe at 1.59 Å, 2 Na at 2.25 and 2.35 Å and 1 K at 2.54 Å", "H2": "1 Fe at 1.59 Å, 2 Na at 2.23 and 2.47 Å and 1 K at 2.57 Å", "H3": "1 Fe at 1.60 Å, 2 Na at 2.28 and 2.48 Å and 1 K at 2.62 Å"}, "shortest_distances_of_other_pairs_Å": {"Na–Fe": 3.0, "K–Na": 3.32, "Na–Na": 3.6, "K–Fe": 3.89}, "lowest_mixture_of_other_formulas": [{"formula": "Na3FeH7", "space_group": "P4_2/mnm", "share_of_atoms": 0.733, "formation_energy_eV_per_atom": -0.223, "structure_is_from": "OQMD"}, {"formula": "KH", "space_group": "Fm-3m", "share_of_atoms": 0.133, "formation_energy_eV_per_atom": -0.292, "structure_is_from": "the Materials Project"}, {"formula": "K3FeH6", "space_group": "Fm-3m", "share_of_atoms": 0.111, "formation_energy_eV_per_atom": -0.203, "structure_is_from": "Alexandria"}, {"formula": "Fe", "share_of_atoms": 0.022}], "energy_above_that_mixture_meV_per_atom": 60}, "notes_on_the_results": {"notes": ["The crystal's relaxation began in space group R-3 with 10 atoms in the primitive cell, and didn't keep that symmetry.", "Through its 6 H, Na shares a face with 1 Fe, edges with 3 Na, and corners with 3 Fe. Through its 6 H, Fe shares faces with 2 Na, and corners with 6 Na. That count leaves out K.", "The formation energy is relative to bcc K, bcc Na, ferromagnetic bcc Fe and H₂ molecules.", "Without a U, the gap in r²SCAN of a compound with moments on an open d shell can be several times too narrow."]}, "run_times": {"relaxation_and_ground_state": ["The learned potential PET-OMat, first guess at the structure, which DFT may not use (10 atoms): 9 s on 4 vCPUs (Intel Xeon).", "r²SCAN single point (10 atoms, 80 k-points, spin-polarised): 18 s on 4 vCPUs (Intel Xeon).", "r²SCAN single point, 8 runs (spin-polarised): from 9 s (10 atoms, 432 k-points, light settings) to 25 s (10 atoms, 9×9×9 k-mesh) on 16 vCPUs (Intel Xeon), summing to 1.8 min.", "r²SCAN relaxation (10 atoms, 7×7×7 k-mesh, spin-polarised, 4 steps): 23 s on 16 vCPUs (Intel Xeon).", "r²SCAN single point (10 atoms, 432 k-points, light settings): 8 s on 4 vCPUs (Intel Xeon).", "r²SCAN single point, 7 runs (20 atoms, spin-polarised): from 19 s (216 k-points, light settings) to 38 s (196 k-points) on 16 vCPUs (Intel Xeon), summing to 3.2 min.", "r²SCAN relaxation (20 atoms, 40 k-points, spin-polarised, 9 steps): 21 s on 16 vCPUs (Intel Xeon).", "r²SCAN single point with band energies, 2 runs (20 atoms, 196 k-points, spin-polarised): 21 s (bands at 29 k-points) and 27 s (bands at 134 k-points) on 16 vCPUs (Intel Xeon).", "Together these used 1.8 vCPU-hours."]}}